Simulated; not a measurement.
{"formula": "Cu6Zn5Al", "space_group": "Cmmm", "property": "orbital make-up of the electronic states", "method": {"name": "r²SCAN, with Löwdin's projections of the states", "program": "our DFT code", "known_error": "In our tests on 61 crystals, our DFT code and VASP agreed within 0.05 eV on a centre and 1 point on a share nine times in ten, but another choice of orbitals often changes a share by 10 to 60% of itself, and typically moves a centre by 0.1 eV, or by 0.3 for an early metal's d and 0.7 for a metal's p."}, "notes": ["Our DFT code projects the states on free atoms' orbitals, made orthogonal by Löwdin's method, and our own script averages over energy, so counts and shares are approximate.", "A shell's centre is the mean energy of the middle 80% of its filled states, over all its element's atoms, and its marks are the means around their 10% and 90% points. Its count includes its share of the bonds, so a formally empty shell has one too.", "In our tests against measurement (in arXiv:1505.05245 and arXiv:2007.11150), r²SCAN put the d states of Zn and Cd 1.6 to 3.2 eV too high.", "Energies are from the Fermi level, and states are counted down to −12 eV, or −17 for Zn 3d and Al 3p. A shell may have gaps between its marks, so its centre is a mean and needn't be a level. Weight in a distant band can pull a mark far out, and the centre too.", "Densities of states are of both spins, and are converged to about 5%, except beside narrow peaks and in dips. Those at the Fermi level are averaged over about 0.1 eV, so beside a steep edge they take in its tail."], "caution": "Some of these results are doubtful; see the notes after them.", "values": {"filled_shells": {"Cu 3d": {"electrons_per_atom": 9.8, "centre_eV": -3.59, "lower_mark_eV": -4.8, "upper_mark_eV": -2.7}, "Zn 3d": {"electrons_per_atom": 10.0, "centre_eV": -7.81, "lower_mark_eV": -8.2, "upper_mark_eV": -7.1}, "Al 3p": {"electrons_per_atom": 3.2, "centre_eV": -4.11, "lower_mark_eV": -8.2, "upper_mark_eV": -0.8}}, "states_at_the_fermi_level_per_eV_per_atom": 0.22, "mean_states_per_eV_per_atom_in_ranges_from_the_fermi_level": {"−1.5 to 0 eV": 0.28, "−0.3 to 0 eV": 0.23, "0 to 0.3 eV": 0.21, "0 to 1.5 eV": 0.18}, "shares_at_the_fermi_level_percent": {"Cu 3d": 14, "Al 3p": 13, "Zn 3d": 1, "the rest": 71}, "states_at_the_fermi_level_per_eV_per_atom_of_its_element": {"Cu 3d": 0.062, "Zn 3d": 0.007, "Al 3p": 0.34}}, "structure": {"cell": {"a": 4.15, "b": 12.443, "c": 5.81}, "sites": [["Cu", "4k", 0, 0, 0.25], ["Cu", "8n", 0, 0.3333, 0.2501], ["Zn", "2b", 0.5, 0, 0], ["Zn", "4i", 0, 0.1669, 0], ["Zn", "4j", 0, 0.1667, 0.5], ["Al", "2c", 0.5, 0, 0.5]], "relaxed_in": "r²SCAN", "starting_structure": "a calculated one from the Alexandria database"}, "ground_state": {"method": "r²SCAN", "program": "our DFT code", "energy_above_hull_meV_per_atom": 14, "magnetic_order": "none"}, "notes_on_the_results": {"notes": ["Within 1.5 eV of the Fermi level the density of states, per eV and atom and averaged over about 0.1 eV, is highest (0.35) at the lower end of that range. Within 1.5 eV of the Fermi level it is lowest (0.14) at the upper end of that range.", "The rest of the states lies in shells that aren't named, such as most elements' outer s, or in no orbital, as between the atoms. At the Fermi level it is so large that the named shells are a poor description. Most metals' empty p shells aren't projected on, so their neighbours' counts and shares take in part of that weight."]}, "run_times": {"this_property": ["Our DFT code, r²SCAN single point with density of states (12 atoms, 486 k-points, 3,468-point k-mesh for the density of states): 44 s on 16 vCPUs (AMD EPYC)."]}}